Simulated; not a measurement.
{"formula": "Sr6Mg7H26", "space_group": "C2/m", "property": "dielectric response", "method": {"name": "r²SCAN perturbation theory, at 0 K", "program": "dft", "known_error": "In our tests against measurements, in r²SCAN, electronic permittivities of main-group and closed-shell compounds were typically 4% too high (65 crystals)."}, "notes": ["The indices and the reflectance, at normal incidence, hold well below the gap and above the vibrations, and the polarisability is by Clausius and Mossotti's relation. A single permittivity is a mean over directions, and the single index and the reflectance follow from the mean electronic permittivity. The principal indices are listed lowest first, and the birefringence is their spread.", "Tensors have x along a and y in the plane of a and b, and a Born tensor is that of the atom at its site's listed position, with a row for each direction of the field. An element's sites are numbered in the structure's order.", "The listed frequencies are harmonic, at Γ and transverse, with each degenerate set given once, and a negative one is imaginary. Stability away from Γ wasn't calculated.", "The remaining notes are on the crystal's structure and ground state.", "The measured crystal that matches it was made under high pressure, and may be only metastable at normal pressure.", "The gap in r²SCAN is typically 20 to 30% too narrow, by our tests."], "caution": "Some of these results are doubtful; see the notes after them.", "values": {"static_permittivity": null, "electronic_permittivity": 3.95, "ionic_permittivity": null, "refractive_index": 1.99, "principal_refractive_indices": [1.978, 1.988, 1.998], "birefringence": 0.019, "reflectance_below_the_gap": 0.109, "electronic_polarisability_Å3_per_formula_unit": 54.6, "static_permittivity_tensor": null, "electronic_permittivity_tensor": [[3.93, 0, -0.02], [0, 3.99, 0], [-0.02, 0, 3.93]], "born_charges_e": [{"site": "Sr1", "mean": 2.31, "tensor": [[2.34, 0, -0.03], [0, 2.29, 0], [-0.01, 0, 2.3]]}, {"site": "Sr2", "mean": 2.33, "tensor": [[2.34, 0, 0.06], [0, 2.38, 0], [0.04, 0, 2.26]]}, {"site": "Sr3", "mean": 2.1, "tensor": [[2.03, 0, -0.03], [0, 2.21, 0], [-0.05, 0, 2.05]]}, {"site": "Mg1", "mean": 1.65, "tensor": [[1.61, 0, 0.13], [0, 1.8, 0], [-0.02, 0, 1.54]]}, {"site": "Mg2", "mean": 1.74, "tensor": [[1.64, 0, -0.15], [0, 1.84, 0], [-0.16, 0, 1.75]]}, {"site": "Mg3", "mean": 1.83, "tensor": [[1.92, 0, 0.09], [0, 1.77, 0], [0.13, 0, 1.81]]}, {"site": "Mg4", "mean": 1.68, "tensor": [[1.61, 0, -0.1], [0, 1.71, 0], [-0.06, 0, 1.73]]}, {"site": "H1", "mean": -0.96, "tensor": [[-0.99, 0, 0.04], [0, -0.95, 0], [0.03, 0, -0.95]]}, {"site": "H2", "mean": -1.01, "tensor": [[-1.01, 0, -0.08], [0, -1.03, 0], [-0.12, 0, -1.0]]}, {"site": "H3", "mean": -1.04, "tensor": [[-1.1, 0, -0.07], [0, -1.08, 0], [-0.09, 0, -0.95]]}, {"site": "H4", "mean": -0.98, "tensor": [[-0.98, 0, -0.02], [0, -1.04, 0], [0.01, 0, -0.92]]}, {"site": "H5", "mean": -0.94, "tensor": [[-0.99, 0, -0.18], [0, -0.94, 0], [-0.19, 0, -0.89]]}, {"site": "H6", "mean": -0.96, "tensor": [[-0.9, 0.04, 0.08], [0.04, -0.92, -0.06], [0.1, -0.05, -1.05]]}, {"site": "H7", "mean": -1.03, "tensor": [[-1.01, -0.08, 0.05], [-0.07, -1.09, 0.07], [0.04, 0.06, -0.98]]}, {"site": "H8", "mean": -0.99, "tensor": [[-0.9, -0.03, 0], [-0.01, -1.01, -0.06], [0.01, -0.06, -1.05]]}, {"site": "H9", "mean": -0.97, "tensor": [[-0.99, -0.04, 0.07], [-0.02, -1.0, 0.05], [0.09, 0, -0.91]]}], "infrared_active_frequencies_cm-1": [51, 76, 85, 86, 112, 125, 125, 136, 164, 164, 186, 225, 231, 238, 249, 251, 276, 283, 326, 498, 509, 558, 565, 574, 617, 633, 637, 656, 687, 708, 715, 763, 782, 819, 825, 854, 883, 885, 895, 944, 992, 1009, 1046, 1053, 1067, 1100, 1171, 1172, 1204, 1227, 1245, 1283, 1289, 1307, 1363, 1393, 1417], "permittivity_that_each_adds": null, "other_optical_frequencies_cm-1": [-164, 66, 72, 76, 90, 101, 101, 118, 129, 131, 177, 197, 209, 228, 233, 238, 239, 252, 376, 389, 430, 499, 500, 538, 627, 663, 678, 687, 695, 739, 770, 785, 792, 822, 848, 865, 869, 871, 895, 963, 1003, 1020, 1020, 1086, 1106, 1164, 1167, 1183, 1193, 1238, 1266, 1277, 1316, 1323, 1402, 1451, 1511], "highest_polar_longitudinal_frequency_cm-1": 1421}, "structure": {"cell": {"a": 18.14, "b": 5.618, "c": 11.55, "beta": 128.45}, "sites": [["Sr", "4i", 0.1443, 0, 0.4064], ["Sr", "4i", 0.1598, 0, 0.9018], ["Sr", "4i", 0.3512, 0, 0.8455], ["Mg", "2a", 0, 0, 0], ["Mg", "4h", 0, 0.2441, 0.5], ["Mg", "4i", 0.2783, 0, 0.2901], ["Mg", "4i", 0.4844, 0, 0.2207], ["H", "4i", 0.0931, 0, 0.5771], ["H", "4i", 0.1291, 0, 0.1684], ["H", "4i", 0.3503, 0, 0.0764], ["H", "4i", 0.3849, 0, 0.6708], ["H", "4i", 0.4122, 0, 0.4231], ["H", "8j", 0.0124, 0.2264, 0.6789], ["H", "8j", 0.0263, 0.2535, 0.9162], ["H", "8j", 0.2452, 0.2588, 0.6193], ["H", "8j", 0.2483, 0.2662, 0.8537]], "relaxed_in": "r²SCAN", "starting_structure": "a measured one, of the deuterated compound, from the Crystallography Open Database"}, "ground_state": {"method": "r²SCAN", "program": "dft", "energy_above_hull_meV_per_atom": 3, "magnetic_order": "none"}, "notes_on_the_results": {"notes": ["The static permittivity is too unsure to count as a result. A vibration at Γ is imaginary, at 164i cm⁻¹, so in r²SCAN the crystal would distort, unless zero-point motion or heat holds it. The ions' response holds only at a minimum. Moving the atoms along the vibration at 164i cm⁻¹ would lower the space group to P-1. As calculated, the static permittivity would be 27.1 along b, and from 12.2 to 16.5 in the plane of a and c, with a mean of 18.6.", "The lowest optical vibration's kinetic energy is 79% H and 13% Mg, and the highest one's 99% H.", "By site, the lowest vibration's kinetic energy is 62% H7 and 10% Mg4.", "The structure's symmetry forbids piezoelectricity."]}, "run_times": {"this_property": ["r²SCAN DFPT Γ-point phonons, permittivity and Born charges with their ground state (39 atoms, 24 k-points, further k-points of its own for the field's response): 41 s on 16 vCPUs (AMD EPYC)."]}}